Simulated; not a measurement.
{"formula": "Na2HfSeS2", "space_group": "C2/m", "property": "effective masses", "method": {"name": "r²SCAN without spin–orbit coupling or phonons, as the bare bands' conductivity masses, averaged over each edge's carriers at 300 K", "program": "The DFT code and BoltzTraP2 26.3.1", "known_error": "In our tests against HSE06 with spin–orbit coupling, r²SCAN's mean masses were 8% off for the electrons of 12 semiconductors and 13% off for the holes of nine, which were mostly too light."}, "notes": ["A carrier's mass is the harmonic mean over directions.", "The distance to the next band is the least at one k-point, among the states within 0.1 eV of the edge.", "Coordinates of k are in the reciprocal axes of the conventional cell.", "The remaining notes are on the crystal's structure and ground state.", "The gap in r²SCAN is typically 20 to 30% too narrow, by our tests."], "caution": "Some of these results are doubtful; see the notes after them.", "values": {"electron_mass_mₑ": 1.0, "electron_masses_by_direction_mₑ": {"at 3° from a": 0.55, "at 3° from the normal to the ab plane": 1.4, "along b": 2.4}, "electron_density_of_states_mass_mₑ": 3.3, "effective_density_of_conduction_states_at_300_K_per_cm3": 1.5e+20, "conduction_bottom_at": "near k = (0.54, 0.04, −0.33)", "distance_to_the_next_conduction_band_eV": 0.03, "hole_mass_mₑ": 0.84, "hole_masses_by_direction_mₑ": {"at 4° from the normal to the bc plane": 0.52, "along b": 0.91, "at 4° from c": 1.9}, "hole_density_of_states_mass_mₑ": 0.9, "effective_density_of_valence_states_at_300_K_per_cm3": 2.2e+19, "valence_top_at": "Γ", "distance_to_the_next_valence_band_eV": 0.02}, "structure": {"cell": {"a": 6.683, "b": 11.746, "c": 7.074, "beta": 109.07}, "sites": [["Na", "2a", 0, 0, 0], ["Na", "2d", 0, 0.5, 0.5], ["Na", "4g", 0, 0.3364, 0], ["Hf", "4h", 0, 0.1745, 0.5], ["Se", "4i", 0.2189, 0, 0.7269], ["S", "8j", 0.243, 0.1821, 0.2833]], "relaxed_in": "r²SCAN", "starting_structure": "a calculated one from the Open Quantum Materials Database"}, "ground_state": {"method": "r²SCAN", "program": "dft", "energy_above_hull_meV_per_atom": 5, "magnetic_order": "none"}, "notes_on_the_results": {"notes": ["HSE06 puts the conduction bottom at zone-boundary point k = (0, 1, 0), so the electrons' masses may differ from these."]}, "run_times": {"this_property": ["r²SCAN single point with band energies, 5 runs (12 atoms, 36 k-points): from 11 s (bands at 68 k-points) to 26 s (bands at 320 k-points) on 16 vCPUs (Intel Xeon), summing to 94 s.", "r²SCAN single point with band energies (12 atoms, 36 k-points, bands at 1 k-point): 9 s on 4 vCPUs (Intel Xeon).", "BoltzTraP2, band interpolation and Boltzmann transport (12 atoms, 6 bands, 577 irreducible k-points): 7 s on 4 vCPUs (AMD EPYC).", "Together these used 26 vCPU-minutes."]}}